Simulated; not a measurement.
{"formula": "BaAg2PbF8", "space_group": "I-4", "property": "spin–orbit splittings at the band edges", "method": {"name": "r²SCAN with spin–orbit coupling", "program": "dft", "known_error": "In our tests on 11 semiconductors with no atom heavier than tellurium, r²SCAN's split-off energies were typically 5% under the measured ones (in Carrier and Wei, arXiv:cond-mat/0403409), while its gaps are usually too narrow, and its spin splittings have had only one test against measurement (Sakano et al., arXiv:1205.3005)."}, "notes": ["The bands, and so the gap, were made self-consistent with spin–orbit coupling, with no atom moved.", "The remaining notes are on the crystal's structure and ground state.", "r²SCAN puts Cu's and Ag's filled d levels too high, so such a compound's gap is typically 1 to 2 eV too narrow, and can close."], "caution": "Some of these results are doubtful; see the notes after them.", "values": {"r²SCAN_gap_without_the_coupling_eV": 0.77, "r²SCAN_gap_with_the_coupling_eV": 0.73, "valence_top_at": "Γ", "conduction_bottom_at": "Γ", "valence_spin_splitting_meV": 4, "valence_spin_splitting_coefficient_α_eV_Å": 0.07, "conduction_spin_splitting_meV": 0, "conduction_spin_splitting_coefficient_α_eV_Å": "under 0.05"}, "structure": {"cell": {"a": 5.903, "c": 11.258}, "sites": [["Ag", "2a", 0, 0, 0], ["Ag", "2c", 0, 0.5, 0.25], ["Ba", "2b", 0, 0, 0.5], ["Pb", "2d", 0, 0.5, 0.75], ["F", "8g", 0.142, 0.3159, 0.9033], ["F", "8g", 0.2047, 0.2203, 0.6808]], "relaxed_in": "r²SCAN", "starting_structure": "a calculated one from the Alexandria database"}, "ground_state": {"method": "r²SCAN", "program": "dft", "energy_above_hull_meV_per_atom": 55, "magnetic_order": "none"}, "notes_on_the_results": {"notes": ["r²SCAN's gap with the coupling, 0.73 eV, is well under HSE06's with spin–orbit coupling, 1.95, which can make the spin splittings many times too large.", "Without the coupling, neither edge is a threefold level that lies clear of the other bands, so no split-off energy is given.", "Spins at the valence edge: the band's two branches lie 4.1 meV apart. The edge lies 0.031 Å⁻¹ from Γ, where time reversal makes them meet, and under 1 meV higher than the band there. Near Γ they part by 2αk, with a linear coefficient α of 0.07 eV Å across [0 0 1] and next to nothing along it. The spins turn the opposite way to k as k goes round the point, in Dresselhaus's pattern. Their component along any one axis makes up at most 50% of their squared length, with each direction of k weighted by its splitting squared. Rashba's pattern makes up 0% of the spins' squared length, with the same weights.", "Spins at the conduction edge: the band's two branches lie within 1 meV of each other. Near Γ they have no splitting that is linear in k, or one with a coefficient under 0.05 eV Å. The fit gives about 0.048, which is too small to be resolved here."]}, "run_times": {"this_property": ["r²SCAN+SOC single point with band energies (12 atoms, 75 k-points, with a search for the band edges over many further k-points): 25 s on 16 vCPUs (AMD EPYC)."]}}